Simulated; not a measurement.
{"formula": "Ti2MnPt2CuAl2", "space_group": "P-4m2", "property": "magnetic ground state among collinear orders", "method": {"name": "r²SCAN", "program": "dft", "known_error": "On metals of V to Ni other than oxides and halides in our tests, it told rightly whether a magnet has a net moment or is an antiferromagnet in 82 of 96, made strong magnets' net moments 14% too large on average, and gave moments to 13 of 22 that have no magnetic order. Its competing phases and elements may have used any of our builds. Put on one zero, their energies agreed within 0.13 meV per atom in nine of ten, but about one magnetic run in fifty ended in another state."}, "notes": ["The moments are spins alone, and a site's is that within a sphere whose radius is about 0.4 of its atom's shortest bond.", "A label such as Pt2 counts that element's sites, in the structure's order.", "The values with spin–orbit coupling rest on a further run, with no atom moved and the spins started along c. All the others leave it out.", "Plain r²SCAN's moments in the antiferromagnetic metals that we tested were about right where the measured ones are large, but 1 to 2 μB too high where those are about 2 μB or less. Plain r²SCAN also gives moments, small or large, to many metals that have no magnetic order."], "caution": "Some of these results are doubtful; see the notes after them.", "structure": {"cell": {"a": 4.336, "c": 6.161}, "sites": [["Ti", "2g", 0, 0.5, 0.2527], ["Mn", "1a", 0, 0, 0], ["Pt", "1b", 0.5, 0.5, 0], ["Pt", "1d", 0, 0, 0.5], ["Cu", "1c", 0.5, 0.5, 0.5], ["Al", "2g", 0, 0.5, 0.7449]], "relaxed_in": "r²SCAN", "starting_structure": "a calculated one from the Open Quantum Materials Database"}, "values": {"magnetic_order": "antiferromagnetic", "kind_of_order_is_decided_in_this_method": true, "net_moment_μB_per_formula_unit": 0.0, "site_moments_μB": {"Mn": [3.42, -3.42], "Pt2": [0.06, -0.06]}, "with_spin_orbit": {"sizes_of_spin_moments_μB": {"Mn": 3.41}}, "without_it_on_the_same_k_points": {"sizes_of_spin_moments_μB": {"Mn": 3.4}}, "list_of_orders": [{"order": "the ground state's order (spins opposed in all of the Mn–Mn pairs at 4.33 Å and none at 6.21 Å)", "energy_meV_per_magnetic_atom": -129}, {"order": "spins opposed in all of the Mn–Mn pairs at 4.33 Å and all at 6.21 Å", "energy_meV_per_magnetic_atom": -88}, {"order": "parallel spins", "energy_meV_per_magnetic_atom": 0}, {"order": "spins opposed in none of the Mn–Mn pairs at 4.33 Å and all at 6.21 Å", "energy_meV_per_magnetic_atom": 6.7}]}, "ground_state": {"method": "r²SCAN", "program": "dft", "energy_above_hull_meV_per_atom": 30}, "notes_on_the_results": {"notes": ["By their coarse meshes of k-points, the list's energies can be several meV off.", "Spins are opposed in all of the Mn–Mn pairs at 4.34 Å and in none at 6.13 Å. The spins form alternating (110) layers, 3.1 Å apart.", "This is the lowest state found from six collinear starts. The list's distances and energies, per Mn, are from rougher runs with fewer k-points, on the structure relaxed from parallel spins. With the two compared states relaxed and with the full k-points, this state lies 135 meV per Mn below parallel spins. The list leaves out further states, from +18.2 up."]}}